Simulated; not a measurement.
{"formula": "CaLaY4", "space_group": "C2/m", "property": "Bader charges", "method": {"name": "r²SCAN, with Bader's analysis of the density", "program": "our DFT code", "known_error": "In our tests on over 100 crystals, our DFT code's and VASP's mean charges of an element differed by 0.01 e in the median, and by about 0.3 e at most, in perchlorates, where our DFT code's match a calculation with all the electrons."}, "notes": ["A Bader charge is not an oxidation state: in a salt it's usually smaller, and in an alloy it also counts how the atoms share the space.", "Our own script averages the atoms' charges, and gives any maximum of the density on a bond between two like atoms of a non-metal or metalloid to those atoms.", "Electrons between the atoms, as in an electride, count as an atom's unless the density has a maximum there.", "The remaining notes are on the crystal's structure and ground state.", "r²SCAN can give a metal moments that are too large, or that the real one lacks, and can choose the wrong order."], "caution": "Some of these results are doubtful; see the notes after them.", "structure": {"cell": {"a": 18.013, "b": 3.696, "c": 6.418, "beta": 96.76}, "sites": [["Ca", "2a", 0, 0, 0], ["La", "2d", 0, 0.5, 0.5], ["Y", "4i", 0.1692, 0, 0.3932], ["Y", "4i", 0.3286, 0, 0.1114]], "relaxed_in": "r²SCAN", "starting_structure": "a calculated one from the Alexandria database"}, "values": {"mean_charges_e": {"Ca": 1.01, "La": -0.29, "Y": null}, "mean_basin_volumes_Å3": {"Ca": 19.5, "La": 42.7, "Y": 36.2}, "electrons_outside_the_atoms_per_formula_unit": null}, "ground_state": {"method": "r²SCAN", "program": "our DFT code", "energy_above_hull_meV_per_atom": 48, "magnetic_order": "antiferromagnetic"}, "notes_on_the_results": {"notes": ["The density has maxima away from the nuclei, whose 0.49 electrons per formula unit belong to no atom.", "Some are so faint that a small change of the density could remove them. Y has −0.06 e with them and about −0.18 without, so its charge is not settled.", "The basins leave out 2% of the cell, where the density is under 0.001 electrons per bohr³ or belongs to no atom."]}, "run_times": {"this_property": ["Our DFT code, r²SCAN single point with Bader charges (6 atoms, 450 k-points, spin-polarised): 3.6 min on 16 vCPUs (AMD EPYC)."]}}